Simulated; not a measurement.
{"formula": "La3Mg3IrAu2", "space_group": "P-62m", "property": "Bader charges", "method": {"name": "r²SCAN, with Bader's analysis of the density", "program": "our DFT code", "known_error": "In our tests on over 100 crystals, our DFT code's and VASP's mean charges of an element differed by 0.01 e in the median, and by about 0.3 e at most, in perchlorates, where our DFT code's match a calculation with all the electrons."}, "notes": ["A Bader charge is not an oxidation state: in a salt it's usually smaller, and in an alloy it also counts how the atoms share the space.", "Our own script averages the atoms' charges, and gives any maximum of the density on a bond between two like atoms of a non-metal or metalloid to those atoms.", "Electrons between the atoms, as in an electride, count as an atom's unless the density has a maximum there.", "The values leave out spin–orbit coupling."], "structure": {"cell": {"a": 7.632, "c": 4.383}, "sites": [["La", "3f", 0.3975, 0, 0], ["Mg", "3g", 0.7704, 0, 0.5], ["Ir", "1a", 0, 0, 0], ["Au", "2d", "1/3", "2/3", 0.5]], "relaxed_in": "r²SCAN", "starting_structure": "a calculated one from the Open Quantum Materials Database"}, "values": {"mean_charges_e": {"La": 1.36, "Mg": 1.34, "Ir": -3.63, "Au": -2.23}, "mean_basin_volumes_Å3": {"La": 24.3, "Mg": 8.6, "Ir": 45.8, "Au": 38.3}}, "ground_state": {"method": "r²SCAN", "program": "our DFT code", "energy_above_hull_meV_per_atom": 26, "magnetic_order": "none"}, "run_times": {"this_property": ["Our DFT code, r²SCAN single point with Bader charges (9 atoms, 539 k-points): 59 s on 4 vCPUs (Intel Xeon)."]}}